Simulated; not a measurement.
{"formula": "La6Si2BiTe3", "space_group": "C2/m", "property": "optical response and colour of a metal", "method": {"name": "r²SCAN+rVV10", "program": "dft", "known_error": "In our tests on 21 metals, its reflectance near 633 nm missed the measured one by 4 percentage points in the median, but by 19 to 28 in copper, TiN and AuAl₂, and in an earlier test by 38 in VN."}, "notes": ["The spectrum is that of independent particles, without local fields or spin–orbit coupling. The free electrons' damping isn't calculated, but taken as 0.1 eV. The transitions between bands are smeared by 0.1 eV, and their lifetimes, which would smooth peaks and dips, are left out.", "A reflectance is a flat surface's at normal incidence, and the colour is that of its mirror reflection in daylight. They and ε are means over polarisations. The film is free-standing and has that mean ε, and the sunlight is AM1.5G. The sphere is far smaller than the wavelength, and a value for a range is a mean over photon energy. The dip is the lowest clear local minimum from 390 to 750 nm, and its place is only rough.", "r²SCAN+rVV10 misplaces the f levels of La, so the transitions from or to them are unreliable.", "The lowest plasmon is taken as the first energy at which ε₁ rises through zero with an ε₂ under 2, or under 5 if that zero is sharp. The strongest peak of energy loss can lie far higher."], "values": {"unscreened_plasma_energy_of_free_electrons_eV": 2.55, "least_unscreened_plasma_energy_over_polarisations_eV": 2.38, "polarisation_of_plasmon_and_onset": "in the direction in which the crystal conducts best", "lowest_plasmon_eV": 0.67, "interband_onset_eV": 0.69, "width_of_clear_window_above_plasmon_eV": 0.02, "reflectance_percent": {"450 nm": 35, "550 nm": 34, "633 nm": 31, "650 nm": 32}, "permittivity_at_633_nm": {"ε1": 7.6, "ε2": 7.3}, "dip_in_reflectance": {"wavelength_nm": 630, "reflectance_percent": 31}, "interband_ε2": {"0.5 eV": 0.34, "0.75 eV": 0.99, "1 eV": 5.5, "1.25 eV": 8.9, "1.5 eV": 9.3, "2 eV": 7.1, "3 eV": 9.5, "5 eV": 9.2}, "colour_CIELAB": {"L*": 65, "a*": -2, "b*": -3, "C*": 3}, "sunlight_absorbed_by_an_opaque_piece_percent": 65, "daylight_through_a_10_nm_film_percent": 44, "width_of_hyperbolic_range_eV": 0.0, "absorption_of_a_small_sphere_in_water_um2_per_um3": {"400 to 700 nm": 12, "700 to 1350 nm": 5.4}, "mean_interband_ε2_from_800_to_2500_nm": 5.2}, "structure": {"cell": {"a": 19.871, "b": 4.52, "c": 9.172, "beta": 103.74}, "sites": [["La", "4i", 0.1686, 0, 0.1064], ["La", "4i", 0.173, 0, 0.5694], ["La", "4i", 0.4901, 0, 0.7459], ["Si", "4i", 0.3326, 0, 0.6656], ["Bi", "2a", 0, 0, 0], ["Te", "2c", 0, 0, 0.5], ["Te", "4i", 0.3369, 0, 0.1663]], "relaxed_in": "r²SCAN+rVV10", "starting_structure": "a calculated one from the Alexandria database"}, "ground_state": {"method": "r²SCAN+rVV10", "program": "dft", "energy_above_hull_meV_per_atom": 14, "magnetic_order": "none"}, "notes_on_the_results": {"notes": ["The free electrons' plasma energy is 2.55 eV (2.7 along b, 2.6 at 48° from c and 2.4 at 35° from a). The plasmon is given for light polarised in the direction in which the crystal conducts best. With the transitions between bands, the lowest plasmon lies at 0.67 eV, where that polarisation's ε₁ rises through zero and ε₂, with the free electrons' part, is 3.2. With such a loss a zero counts only if its width is under a fifth of its energy, and this one's width is 0.11 eV, which depends on the assumed damping.", "Up to 8 eV, the mean ε₂ of the transitions between bands has local peaks of 9.3 at 1.4 eV, 9.7 at 2.8 eV and 9.8 at 4.8 eV. For light polarised in the direction in which the crystal conducts best, the ε₂ of the transitions between bands first reaches 1 at 0.69 eV. It stays under 1 from the plasmon up to 0.69 eV, which is a clear window of 0.02 eV, less than the transitions are smeared by.", "At 633 nm, depending on the polarisation, the reflectance runs from 30 to 35%, a contrast of 5 points.", "Between 0.5 and 5 eV, a small sphere of it in water absorbs with its most prominent peak at 0.61 eV, where its cross-section for each volume is 20 μm² per μm³ and ε is −3.9 + 2.8i for the polarisation that absorbs most. By 5 eV that cross-section has risen further, to 49. The sphere's plasmon needs ε₁ near −3.5 and a small ε₂.", "From 4.93 eV to 5.74 eV, ε₁ is negative for one polarisation and positive for another. But to count as hyperbolic it has to be larger in size than ε₂ in both, and no such range is 0.05 eV wide. Within that stretch it comes nearest at 5.60 eV, where ε is −1.0 + 7.3i at 35° from c and 0.90 + 7.8i at 49° from a."]}, "run_times": {"this_property": ["r²SCAN+rVV10 single point with independent-particle optics (12 atoms, 160 k-points, 80-point k-mesh for the optics, 249 bands, k·p interpolation between the k-points): 1.7 min on 16 vCPUs (AMD EPYC)."]}}